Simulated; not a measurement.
{"formula": "YbAs", "space_group": "Fm-3m", "property": "relaxed structure and ground state", "method": {"name": "r²SCAN+D3", "program": "dft", "in_general": "The crystal is relaxed with density functional theory in a plane-wave PAW code, using r²SCAN+D3, with spin. That is r²SCAN, a meta-GGA functional, with the D3(BJ) correction for dispersion forces. DFT starts from a learned potential's guess (PET-MAD or PET-OMat) where that lies near the starting structure, and from the starting structure too where the guess goes far. A few collinear magnetic orders are tried wherever a moment survives, and the relaxation keeps the starting symmetry unless such an order lowers it. All this is at 0 K, for perfectly ordered crystals, without zero-point energy, spin–orbit coupling or a Hubbard U. D3 adds an attraction between pairs of atoms, whose strength goes by their elements and their numbers of neighbours. It is used with Becke–Johnson damping and without its three-body term. D4 has one, but its pair terms differ too, since they depend on charges and have other fitted numbers. In the binding between layers, chains or molecules, that difference outweighed the triples in about half of 38 crystals that we compared. For some elements the pairs' strength can change abruptly with the number of neighbours, which put steps of up to 75 meV per atom in the energies of their measured crystals as we scaled the cells. Such steps turned up with Cr, Mn, Fe, Co, Ni, Ge, Mo, Tc, Ru, Pd, In, Sn, W, Re, Tl and Pb, though seldom with some of them.", "caveats": ["r²SCAN binds trivalent Yb too weakly, by about 0.6 eV for each Yb atom beyond its usual error, and divalent YbCl₂ by 0.4, in our tests against measurement. It also puts Yb's filled 4f levels too high, which narrows the gap of a compound of divalent Yb or closes it."]}, "notes": ["r²SCAN binds trivalent Yb too weakly, by about 0.6 eV for each Yb atom beyond its usual error, and divalent YbCl₂ by 0.4, in our tests against measurement. It also puts Yb's filled 4f levels too high, which narrows the gap of a compound of divalent Yb or closes it."], "structure": {"cell": {"a": 5.737}, "sites": [["Yb", "4a", 0, 0, 0], ["As", "4b", 0.5, 0.5, 0.5]], "relaxed_in": "r²SCAN+D3", "starting_structure": "a measured one from the Crystallography Open Database", "before_relaxation": {"space_group": "Fm-3m", "cell": {"a": 5.698}, "sites": [["Yb", "4a", 0, 0, 0], ["As", "4b", 0.5, 0.5, 0.5]]}}, "values": {"volume_Å3_per_atom": 23.61, "density_g_per_cm3": 8.72, "formation_energy_eV_per_atom": -1.441, "band_gap_eV": 0.0, "magnetic_order": "antiferromagnetic", "net_spin_moment_μB_per_formula_unit": 0.0, "largest_atomic_spin_moment_μB": 0.48}, "measured": ["Measured at an unlisted temperature: a = 5.698 Å (Wyckoff, Crystal Structures, volume 1, 1963; COD 9008770). The relaxed volume is 2.1% larger."], "notes_on_the_results": {"notes": ["Relaxed YbAs: space group Fm-3m, 2 atoms in the primitive cell, 23.61 Å³ per atom, 8.72 g/cm³", "Neighbours: Yb has 6 As at 2.87 Å [YbAs₆ octahedron]. As has 6 Yb at 2.87 Å.", "Formation energy: −1.441 eV per atom, from fcc Yb (space group Fm-3m) and grey As (space group R-3m).", "Magnetism: antiferromagnetic, with no net moment. Spins are opposed in 2/3 of the Yb–Yb pairs at 4.06 Å and in none at 5.74 Å. The spins form alternating (100) layers, 2.9 Å apart. The moments within atomic spheres, whose radii are about 0.4 of each atom's shortest bond and so grow with it, are Yb ±0.48 μB. DFT often gives a metal weak moments that the real one lacks, so these may not be real.", "This is the lowest state found from four collinear starts. On the structure relaxed from parallel spins, rougher runs with fewer k-points give the states these energies in meV per Yb, by the share of Yb–Yb pairs that are opposed: this order (2/3 at 4.06 Å), −21; half at 4.06 Å, −12.6; parallel (0.3 μB on Yb), 0; no moments, +3.9. With each relaxed and with the full k-points, this state lies 20 meV per Yb below parallel spins.", "Band gap (r²SCAN+D3): none, so it is a metal. The density of states at the Fermi level, averaged over about 0.1 eV, is 2.25 per eV per atom."]}, "run_times": {"this_calculation": ["r²SCAN+D3 single point, 6 runs: from 3 s (2 atoms, 11×11×11 k-mesh, light settings) to 24 s (4 atoms, 864 k-points, spin-polarised, light settings) on 4 vCPUs (AMD EPYC), summing to 62 s.", "r²SCAN+D3 relaxation, 2 runs (2 atoms, spin-polarised): 35 s (12×12×12 k-mesh, 5 steps) and 49 s (16×16×16 k-mesh, 4 steps) on 4 vCPUs (AMD EPYC).", "r²SCAN+D3 relaxation (4 atoms, 2,048 k-points, spin-polarised, 4 steps): 2.0 min on 16 vCPUs (AMD EPYC).", "r²SCAN+D3 single point with band energies (4 atoms, 2,048 k-points, bands at 205 k-points, spin-polarised): 73 s on 16 vCPUs (AMD EPYC).", "s-dftd3, D3 dispersion energies at several volumes (2 atoms): 1 s on 4 vCPUs (AMD EPYC).", "Together these used 62 vCPU-minutes."]}}